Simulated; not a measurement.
{"material": "amorphous SiO₂/largely crystalline HfO₂ with an oxide layer of 75% Ti and 25% Be", "family": "dipole layers between amorphous silica and largely crystalline hafnia", "design": {"dopant": "Ti", "codopant": "Be", "share": 25}, "added_cations_1e14_per_cm2": {"Be": 1.81, "Ti": 5.44}, "method": "Learned potentials made this structure. NEP89 quenched the two films, and PET-MAD relaxed them, and then, with every mass set to 25 u, melted the middle of the stack at 5000 K, held it at 3200 K for 4.5 ps, cooled it to 1400 K in 9 ps and then to 100 K, and relaxed it. r²SCAN at 500 eV (PAW, Γ point, dipole correction) then relaxed it for up to 12 steps, towards 0.12 eV/Å. Atoms tagged 0 stayed where the potentials put them, and those tagged 2 moved as one body. The undoped stacks' and crystalline oxides' values were calculated beforehand in the DFT code, with the same PAW files. A threshold shift is the vacuum step of a blank, which is the same stack with a layer of HfO₂, less this stack's.", "check_against_measurements": "This method missed its check: for six elements, differences between mean shifts were 0.32 V off, where 0.25 was allowed and predicting no change gives 0.44. That supports a large change's direction, and not its size. The other quantities are unchecked. No measured shift was compared for Be. Measured with Ti alone, in other stacks: about +0.25 V for 1 nm of its oxide (Maeng et al., Applied Physics Letters 96, 082905, 2010).", "limits": "There is no silicon channel, gate metal or fixed charge, and the layer was put at the interface by hand. The potentials have no explicit long-range electrostatics. PET-MAD's energies favour large dipoles more than r²SCAN's do, so it probably exaggerates differences between layers. The slab's free faces can set its gap. The melt's height is fixed by an assumed volume for each oxide, which the added thickness mostly repeats.", "note": "This is one small glass. Its step scatters from glass to glass by 0.6 to 1.2 V, depending on the layer, so only the mean of many is a prediction. A state's shares are as the DFT code divides it among the atoms, and another division would give other shares.", "zero_of_the_shifts": "The blank only adds HfO₂ to HfO₂, which should shift nothing, yet its vacuum step lies 0.26 ± 0.05 V from that of the stack with no layer, for an unknown cause. So the zero of these shifts is unsure by about that much, and those from the blank were mostly more negative than the measured ones. This layer's mean shift is negative from the blank and positive from the stack with no layer, so the calculation doesn't show which way it moves a threshold.", "threshold_shift_of_all_cells_V": {"mean": -0.066, "standard_error": 0.066, "cells": 126, "mean_from_the_stack_with_no_layer": 0.199}, "r2SCAN": {"vacuum_step_hafnia_less_silica_eV": -0.269, "slab_gap_eV": 2.061, "highest_filled_state_shares": {"O": 0.95, "Si": 0.0, "Hf": 0.05, "Be": 0.0, "Ti": 0.0}, "lowest_empty_state_shares": {"O": 0.22, "Si": 0.02, "Hf": 0.01, "Be": 0.0, "Ti": 0.75}, "threshold_shift_V": -1.021, "largest_force_left_eV_per_angstrom": 0.084, "dopants": {"Be": {"effective_coordination_number": 3.39, "oxygen_bond_angstrom": 1.599, "share_of_its_oxygens_on_Si": 0.14, "share_of_its_oxygens_on_Hf": 0.86}, "Ti": {"effective_coordination_number": 4.03, "oxygen_bond_angstrom": 1.856, "share_of_its_oxygens_on_Si": 0.43, "share_of_its_oxygens_on_Hf": 0.52}}, "Si_O_Si_bridges": 42, "oxygens_on_one_Si": 13, "O_O_bonds": 0}, "structure_from_the_learned_potentials": {"cell_angstrom": [10.5, 10.5, 29.0], "elements": "O Si O Si O O O Si Si Si Si O O O O O O O Si O O O O O O O O Si Si O O O Si Si Si Si O O O O O Si O Si Si O O Si O O O Si Si Si O O Si O O O O O O O O O O Si Si O O Si O O O Hf Hf O O O O Hf Hf O O Hf O O O Hf Hf O Hf O O O O O O Hf Hf Hf O Hf Hf O O O O O O O O O Hf Hf Hf O O O O Hf Hf O O O Hf O O Hf O Hf Hf O Hf O O O O Hf O O O O O Be O Ti O Ti O Ti Ti Ti O O Be O O O O O Ti O O O", "tags": "0001110010001000011100110010001011000011000011100001111111001111101111101221112211222212211111211122221112111111111222212222221111212121221222221111111111111111111111", "positions_angstrom": [[5.39, 8.342, 6.018], [2.246, 3.444, 6.102], [2.34, 6.485, 8.086], [4.087, 0.427, 12.577], [8.915, 5.406, 10.705], [5.652, 0.039, 12.475], [1.194, 2.421, 5.384], [0.856, 8.887, 6.6], [7.555, 5.643, 9.855], [4.861, 2.137, 6.716], [2.404, 6.354, 6.457], [0.125, 1.775, 7.709], [9.873, 9.376, 10.519], [1.341, 10.381, 6.163], [5.27, 7.155, 8.334], [6.27, 3.005, 6.728], [5.158, 4.375, 8.577], [2.836, 8.908, 18.956], [2.476, 2.132, 10.96], [3.644, 6.862, 12.285], [3.773, 2.955, 5.809], [7.704, 4.504, 8.612], [0.375, 10.366, 12.668], [0.779, 1.45, 14.707], [3.962, 6.274, 6.088], [1.108, 8.76, 8.198], [2.537, 8.094, 10.228], [6.443, 4.4, 7.581], [5.823, 9.786, 6.632], [7.312, 9.922, 6.043], [8.542, 1.187, 10.603], [1.628, 7.661, 5.862], [4.711, 9.911, 16.461], [6.082, 3.722, 11.64], [0.986, 2.712, 8.689], [5.941, 8.342, 9.189], [6.418, 5.698, 6.589], [5.719, 9.681, 8.26], [3.621, 1.033, 11.138], [0.857, 7.793, 12.358], [4.353, 1.982, 8.268], [0.433, 1.247, 6.206], [5.031, 0.62, 6.158], [8.786, 10.09, 6.595], [10.275, 8.969, 12.066], [5.096, 8.468, 10.657], [0.676, 10.356, 17.291], [1.553, 7.498, 9.099], [9.752, 8.802, 6.332], [9.444, 0.815, 5.744], [1.853, 4.984, 5.767], [0.527, 1.414, 13.138], [10.45, 5.204, 10.283], [3.616, 8.228, 11.42], [8.126, 7.571, 15.596], [1.685, 2.282, 12.364], [8.323, 1.644, 12.15], [3.216, 3.438, 10.29], [0.121, 3.906, 9.336], [8.699, 10.322, 8.211], [7.261, 9.487, 10.27], [7.285, 7.202, 9.506], [6.447, 5.143, 10.954], [0.322, 6.629, 9.627], [1.423, 1.675, 9.841], [2.088, 3.343, 7.701], [0.842, 5.038, 11.63], [8.662, 10.23, 9.823], [4.551, 3.123, 9.388], [5.679, 2.688, 10.476], [7.988, 0.271, 13.021], [5.295, 6.881, 6.732], [5.047, 4.268, 15.172], [7.851, 0.538, 23.612], [7.523, 9.288, 21.798], [4.943, 5.775, 19.334], [6.937, 3.82, 14.844], [0.83, 7.393, 19.96], [10.292, 0.543, 23.561], [4.994, 9.294, 21.602], [9.588, 8.704, 18.071], [2.374, 4.276, 17.706], [1.16, 4.038, 22.087], [2.6, 4.037, 23.614], [5.041, 7.542, 23.56], [8.996, 5.788, 23.187], [6.916, 1.867, 14.982], [7.851, 4.038, 23.616], [2.273, 2.288, 21.799], [0.004, 2.246, 19.448], [5.02, 6.199, 13.616], [3.863, 1.6, 13.693], [7.545, 4.319, 18.293], [6.409, 0.622, 19.976], [2.601, 0.537, 23.613], [9.068, 0.918, 18.621], [9.173, 3.774, 19.27], [0.938, 0.525, 20.0], [7.523, 2.289, 21.8], [3.745, 5.787, 23.188], [3.746, 9.286, 23.187], [6.41, 4.039, 22.088], [8.374, 10.49, 16.395], [10.434, 5.655, 19.435], [4.706, 9.426, 19.335], [2.273, 9.288, 21.799], [2.814, 3.114, 15.973], [2.55, 4.898, 13.855], [6.343, 7.798, 13.073], [1.124, 4.016, 19.951], [1.257, 2.466, 17.852], [6.205, 4.188, 19.93], [4.363, 6.915, 15.206], [3.8, 3.798, 19.051], [4.956, 2.188, 19.492], [1.16, 0.538, 22.088], [8.997, 2.288, 23.189], [10.292, 4.043, 23.557], [10.246, 2.295, 21.603], [5.516, 7.572, 19.94], [7.851, 7.538, 23.613], [1.161, 7.538, 22.085], [8.996, 9.288, 23.188], [2.6, 7.536, 23.611], [10.245, 9.297, 21.602], [10.244, 5.797, 21.602], [0.944, 9.228, 19.115], [5.198, 0.409, 17.673], [6.937, 9.233, 18.39], [7.9, 7.692, 17.646], [2.273, 5.787, 21.799], [1.806, 1.177, 16.341], [6.41, 7.538, 22.087], [3.796, 0.71, 19.81], [6.41, 0.537, 22.087], [6.342, 5.983, 17.9], [7.523, 5.787, 21.801], [10.292, 7.543, 23.558], [3.623, 6.001, 17.736], [3.746, 2.287, 23.189], [4.995, 2.294, 21.605], [5.041, 4.042, 23.56], [5.042, 0.54, 23.559], [4.994, 5.797, 21.604], [4.972, 4.107, 12.742], [4.178, 7.076, 16.715], [3.288, 10.454, 15.958], [1.184, 6.061, 13.049], [4.658, 8.477, 17.227], [7.269, 0.613, 18.331], [8.638, 6.202, 18.752], [7.368, 0.203, 14.937], [3.595, 3.441, 14.311], [8.398, 6.948, 13.973], [7.992, 4.26, 16.345], [0.844, 5.456, 17.697], [9.596, 10.202, 17.424], [8.836, 8.411, 12.714], [3.368, 9.445, 12.501], [6.656, 2.421, 18.109], [7.302, 2.919, 12.426], [10.073, 6.119, 13.927], [6.823, 9.225, 12.119], [7.152, 5.55, 13.796], [9.671, 2.235, 12.792], [5.825, 9.85, 15.273]]}, "structure_after_r2SCAN": {"cell_angstrom": [10.5, 10.5, 29.0], "elements": "O Si O Si O O O Si Si Si Si O O O O O O O Si O O O O O O O O Si Si O O O Si Si Si Si O O O O O Si O Si Si O O Si O O O Si Si Si O O Si O O O O O O O O O O Si Si O O Si O O O Hf Hf O O O O Hf Hf O O Hf O O O Hf Hf O Hf O O O O O O Hf Hf Hf O Hf Hf O O O O O O O O O Hf Hf Hf O O O O Hf Hf O O O Hf O O Hf O Hf Hf O Hf O O O O Hf O O O O O Be O Ti O Ti O Ti Ti Ti O O Be O O O O O Ti O O O", "tags": "0001110010001000011100110010001011000011000011100001111111001111101111101221112211222212211111211122221112111111111222212222221111212121221222221111111111111111111111", "positions_angstrom": [[5.39, 8.342, 6.018], [2.246, 3.444, 6.102], [2.34, 6.485, 8.086], [4.134, 0.353, 12.522], [8.968, 5.388, 10.724], [5.701, 0.02, 12.387], [1.194, 2.421, 5.384], [0.856, 8.887, 6.6], [7.602, 5.622, 9.867], [4.861, 2.137, 6.716], [2.404, 6.354, 6.457], [0.125, 1.775, 7.709], [9.859, 9.278, 10.524], [1.341, 10.381, 6.163], [5.27, 7.155, 8.334], [6.27, 3.005, 6.728], [5.158, 4.375, 8.577], [3.272, 8.716, 18.842], [2.513, 2.069, 10.937], [3.579, 6.777, 12.285], [3.773, 2.955, 5.809], [7.704, 4.504, 8.612], [0.39, 10.254, 12.668], [0.994, 1.304, 14.692], [3.962, 6.274, 6.088], [1.108, 8.76, 8.198], [2.561, 8.079, 10.206], [6.443, 4.4, 7.581], [5.823, 9.786, 6.632], [7.312, 9.922, 6.043], [8.631, 1.133, 10.578], [1.628, 7.661, 5.862], [5.104, 9.696, 16.341], [6.186, 3.625, 11.587], [0.986, 2.712, 8.689], [5.941, 8.342, 9.189], [6.418, 5.698, 6.589], [5.719, 9.681, 8.26], [3.642, 0.95, 11.088], [0.947, 7.725, 12.289], [4.353, 1.982, 8.268], [0.433, 1.247, 6.206], [5.031, 0.62, 6.158], [8.786, 10.09, 6.595], [10.309, 8.852, 12.059], [5.088, 8.419, 10.647], [1.081, 10.101, 17.132], [1.553, 7.498, 9.099], [9.752, 8.802, 6.332], [9.444, 0.815, 5.744], [1.853, 4.984, 5.767], [0.606, 1.289, 13.155], [10.505, 5.202, 10.294], [3.619, 8.159, 11.421], [8.48, 7.364, 15.574], [1.689, 2.178, 12.316], [8.411, 1.522, 12.136], [3.272, 3.39, 10.321], [0.121, 3.906, 9.336], [8.699, 10.322, 8.211], [7.254, 9.444, 10.231], [7.285, 7.164, 9.513], [6.517, 5.076, 10.958], [0.32, 6.629, 9.613], [1.466, 1.659, 9.797], [2.088, 3.343, 7.701], [1.004, 5.01, 11.557], [8.676, 10.163, 9.819], [4.587, 3.104, 9.39], [5.762, 2.624, 10.406], [8.067, 0.114, 12.924], [5.295, 6.881, 6.732], [5.305, 4.17, 15.086], [8.324, 0.323, 23.47], [7.995, 9.073, 21.657], [5.394, 5.552, 19.224], [7.183, 3.701, 14.71], [1.274, 7.178, 19.817], [10.764, 0.328, 23.419], [5.467, 9.079, 21.461], [9.955, 8.486, 17.955], [2.722, 4.048, 17.764], [1.633, 3.823, 21.946], [3.073, 3.821, 23.472], [5.514, 7.327, 23.419], [9.469, 5.573, 23.046], [7.123, 1.735, 14.917], [8.323, 3.823, 23.474], [2.746, 2.073, 21.658], [0.41, 1.999, 19.333], [5.094, 6.054, 13.573], [3.906, 1.502, 13.652], [7.988, 4.112, 18.138], [6.865, 0.434, 19.842], [3.074, 0.322, 23.472], [9.518, 0.682, 18.495], [9.635, 3.558, 19.088], [1.397, 0.306, 19.858], [7.996, 2.074, 21.659], [4.218, 5.572, 23.047], [4.219, 9.071, 23.046], [6.883, 3.824, 21.947], [8.765, 10.342, 16.277], [10.839, 5.464, 19.308], [5.161, 9.215, 19.223], [2.746, 9.073, 21.657], [3.154, 2.947, 15.954], [2.801, 4.8, 13.798], [6.191, 7.716, 12.931], [1.608, 3.828, 19.762], [1.656, 2.201, 17.753], [6.693, 3.981, 19.784], [4.48, 6.771, 15.162], [4.273, 3.594, 18.983], [5.424, 1.983, 19.368], [1.632, 0.323, 21.946], [9.469, 2.073, 23.047], [10.764, 3.828, 23.416], [10.718, 2.08, 21.462], [6.032, 7.349, 19.791], [8.324, 7.323, 23.471], [1.633, 7.323, 21.944], [9.469, 9.073, 23.046], [3.073, 7.321, 23.47], [10.717, 9.082, 21.46], [10.717, 5.582, 21.46], [1.373, 9.007, 18.98], [5.657, 0.213, 17.499], [7.329, 9.057, 18.283], [8.246, 7.47, 17.604], [2.746, 5.571, 21.657], [2.171, 0.967, 16.216], [6.883, 7.323, 21.946], [4.263, 0.507, 19.657], [6.882, 0.322, 21.945], [6.744, 5.744, 17.737], [7.996, 5.572, 21.66], [10.764, 7.328, 23.417], [3.991, 5.805, 17.725], [4.218, 2.072, 23.048], [5.468, 2.078, 21.463], [5.513, 3.827, 23.419], [5.514, 0.324, 23.418], [5.467, 5.581, 21.462], [5.078, 3.975, 12.683], [4.449, 6.895, 16.692], [3.681, 10.252, 15.852], [1.497, 6.008, 12.964], [5.074, 8.269, 17.123], [7.711, 0.419, 18.19], [9.029, 5.974, 18.662], [7.683, 0.093, 14.874], [3.812, 3.328, 14.296], [8.754, 6.717, 13.976], [8.332, 4.084, 16.144], [1.241, 5.278, 17.571], [9.999, 9.963, 17.3], [8.915, 8.216, 12.741], [3.41, 9.378, 12.496], [7.113, 2.215, 17.965], [7.409, 2.824, 12.37], [10.423, 5.952, 13.917], [6.785, 9.118, 12.097], [7.342, 5.504, 13.721], [9.71, 2.092, 12.901], [6.201, 9.619, 15.121]]}, "run_times": ["melt and quench of 2 cells with the learned potential PET-MAD, 64 runs (166 atoms): 2,324 to 5,666 s each on 4 vCPUs (AMD EPYC, Intel Xeon).", "r²SCAN relaxation, 128 runs (166 atoms): 115 to 806 s each on 16 vCPUs (AMD EPYC, Intel Xeon).", "HSE06 single point, 4 runs (166 atoms): 637 to 804 s each on 16 vCPUs (AMD EPYC, Intel Xeon)."]}